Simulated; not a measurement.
{"formula": "C2H6N10", "space_group": "P-1", "property": "band gap", "method": {"name": "HSE06, without phonons or spin–orbit coupling, but for the values that name the coupling", "program": "dft", "known_error": "In our tests on crystals of molecules or rare-gas atoms, HSE06's gap was 2 to 4.6 eV narrower than our G₀W₀'s and 3.8 narrower than one measured band gap, though 0.3 above one edge of absorption."}, "notes": ["Coordinates of k are in the reciprocal axes of the conventional cell."], "values": {"band_gap_eV": 5.7, "gap_type": "indirect", "valence_top_at": "zone-boundary point k = (0, 0.5, 0)", "conduction_bottom_at": "zone-boundary point k = (0.5, 0, −0.5)", "least_direct_gap_eV": 5.74, "least_direct_gap_at": "zone-boundary point k = (0, 0.5, −0.5)", "band_gap_with_spin_orbit_eV": 5.7}, "structure": {"cell": {"a": 5.157, "b": 7.071, "c": 9.94, "alpha": 102.67, "beta": 102.41, "gamma": 102.61}, "sites": [["C", "2i", 0.0851, 0.2402, 0.1645], ["C", "2i", 0.1705, 0.9144, 0.7195], ["H", "2i", 0.2501, 0.8661, 0.0253], ["H", "2i", 0.2291, 0.9662, 0.6333], ["H", "2i", 0.2683, 0.3747, 0.0359], ["H", "2i", 0.2787, 0.3749, 0.4915], ["H", "2i", 0.3831, 0.1703, 0.4406], ["H", "2i", 0.4769, 0.4163, 0.2123], ["N", "2i", 0.0876, 0.2057, 0.2939], ["N", "2i", 0.0863, 0.6988, 0.3844], ["N", "2i", 0.0999, 0.3593, 0.8393], ["N", "2i", 0.1357, 0.4049, 0.7217], ["N", "2i", 0.1433, 0.7725, 0.1937], ["N", "2i", 0.1689, 0.8594, 0.9202], ["N", "2i", 0.2594, 0.8091, 0.3323], ["N", "2i", 0.2938, 0.3504, 0.1349], ["N", "2i", 0.323, 0.2856, 0.4094], ["N", "2i", 0.3294, 0.956, 0.8482]], "relaxed_in": "r²SCAN+rVV10", "starting_structure": "a measured one from the Crystallography Open Database"}, "ground_state": {"method": "r²SCAN+rVV10", "program": "dft", "energy_above_hull_meV_per_atom": 287, "band_gap_eV": 4.57, "magnetic_order": "none"}, "notes_on_the_results": {"notes": ["Spin–orbit coupling doesn't change the gap in r²SCAN on this structure, and so is taken not to change HSE06's.", "The remaining notes are on the crystal's structure and ground state.", "Its volume ends 5% smaller than in the measured structure from which it began. The calculation leaves out thermal and zero-point expansion."]}, "run_times": {"this_property": ["HSE06 single point with band energies (36 atoms, 24 k-points, bands at 5 k-points): 30 s on 16 vCPUs (Intel Xeon Platinum 8259CL).", "r²SCAN single point (36 atoms, 36 k-points): 8 s on 4 vCPUs (AMD EPYC 9R45).", "r²SCAN single point (36 atoms, 140 k-points): 3 s on one H100 GPU.", "r²SCAN single point with band energies (36 atoms, 36 k-points, bands at 115 k-points): 22 s on 16 vCPUs (Intel Xeon).", "r²SCAN single point with band energies (36 atoms, 36 k-points, bands at 74 k-points): 3 s on one H100 GPU.", "r²SCAN single point with band energies (36 atoms, 36 k-points, bands at 15 k-points): 56 s on 4 vCPUs (AMD EPYC 7R43).", "r²SCAN+SOC single point with band energies (36 atoms, 36 k-points, with a search for the band edges over many further k-points): 30 s on 16 vCPUs (Intel Xeon).", "Together these used 26 vCPU-minutes and 5 s of an H100.", "Of these, the runs added for a study of the band edges with spin–orbit coupling (methods run: r²SCAN, r²SCAN+SOC) used 18 vCPU-minutes and 5 s of an H100.", "A calculation may also rest on runs that weren't added for it."]}}